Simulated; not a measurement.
{"formula": "In7Te", "space_group": "Fm-3m", "property": "plasma frequency and Fermi velocity", "method": {"name": "r²SCAN", "program": "The DFT code and BoltzTraP2 26.3.1", "known_error": "In our tests on 28 metals, its plasma frequencies missed the measured ones by 13% in the median and were mostly too high, most of all in the magnets Fe and FeSn, at 1.7 and 2.6 times the measured."}, "notes": ["BoltzTraP2 interpolated the bands from 220 irreducible k-points. The sums over the Fermi surface are at 300 K, without spin–orbit coupling. The plasma frequency is Drude's, unscreened. All electrons are taken to have one mean free path λ, which isn't calculated. Correlations that make electrons heavier are left out."], "structure": {"cell": {"a": 9.636}, "sites": [["In", "4a", 0, 0, 0], ["In", "24d", 0, 0.25, 0.25], ["Te", "4b", 0.5, 0.5, 0.5]], "relaxed_in": "r²SCAN", "starting_structure": "a calculated one from the Alexandria database"}, "values": {"plasma_frequency_eV": 5.67, "rms_fermi_velocity_1e5_m_per_s": 10.2, "resistivity_times_mean_free_path_1e-16_ohm_m2": 16.1}, "ground_state": {"method": "r²SCAN", "program": "dft", "energy_above_hull_meV_per_atom": 113, "magnetic_order": "none"}, "notes_on_the_results": {"notes": ["On their own k-mesh, these sums have 0.33 states per eV and atom at the Fermi level."]}, "run_times": {"this_property": ["r²SCAN single point with band energies, 3 runs (8 atoms, 6×6×6 k-mesh): from 8 s (bands at 20 k-points) to 21 s (bands at 104 k-points) on 4 vCPUs (AMD EPYC), summing to 38 s.", "r²SCAN single point with band energies, 4 runs (8 atoms, 6×6×6 k-mesh): from 9 s (bands at 220 k-points) to 20 s (bands at 320 k-points) on 16 vCPUs (AMD EPYC), summing to 57 s.", "BoltzTraP2, band interpolation and Boltzmann transport, 4 runs (8 atoms): from 13 s (4 bands, 20 irreducible k-points) to 17 s (5 bands, 220 irreducible k-points) on 4 vCPUs (AMD EPYC), summing to 61 s.", "Together these used 22 vCPU-minutes."]}}